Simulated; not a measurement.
{"formula": "Sc3NiPt2In3", "space_group": "P-62m", "property": "phonon-limited electrical resistivity", "method": {"name": "Harmonic phonons and their coupling to the electrons by linear response in PBEsol, with spin–orbit coupling, and then the Boltzmann equation, whose result our own script scales to the converged plasma energy", "program": "dft", "known_error": "In our tests on 16 heavy metals it gave 0.6 to 1.3 times the measured resistivities, and typically 0.85 times."}, "notes": ["Ni and Pt are ordered here on sites with like surroundings, over which a real sample may mix them at random. The resistivity is the ordered model's. Scattering by disorder is left out, and can far outweigh the phonons', so the disordered alloy's may be many times higher.", "The mesh of phonons stands for a supercell 14 Å wide. The electrons' smearing of 0.4 eV, with which the phonons were calculated, can hide a weak charge-density wave. For the sums over the Fermi surface, the phonons and their coupling were interpolated onto a much denser mesh.", "The resistivity that is given without an axis is the inverse of the conductivity's mean over directions, the mean free path is a mean too, and the plasma energy a root mean square.", "Spin fluctuations are left out, and if they are strong here they would add to the resistivity.", "In our tests on 19 superconductors, which were without spin–orbit coupling, λ in PBEsol missed the value inferred from experiment by a factor of 1.4 on average.", "It's in PBEsol since we don't run r²SCAN's linear response with spin–orbit coupling."], "caution": "Some of these results are doubtful; see the notes after them.", "structure": {"cell": {"a": 7.531, "c": 3.413}, "sites": [["Sc", "3f", 0.4042, 0, 0], ["Ni", "1a", 0, 0, 0], ["Pt", "2d", "1/3", "2/3", 0.5], ["In", "3g", 0.7416, 0, 0.5]], "relaxed_in": "r²SCAN", "starting_structure": "a guess, made by putting other elements into another crystal's structure, and relaxing or resizing it with learned potentials"}, "values": {"resistivity_300K_microohm_cm": 46, "resistivity_by_axis_300K_microohm_cm": {"a": 76, "c": 26}, "resistivity_rise_300K_percent_per_K": 0.35, "resistivity_77K_microohm_cm": 8.3, "resistivity_of_8nm_wire_along_best_of_three_axes_300K_microohm_cm": 29, "current_weighted_mean_free_path_300K_nm": 4.1, "drude_lifetime_300K_fs": 8.4, "electronic_thermal_conductivity_by_wiedemann_franz_300K_W_per_m_K": 16, "plasma_energy_eV": 3.5, "plasma_energy_by_axis_eV": {"a": 2.8, "c": 4.7}, "root_mean_square_fermi_speed_1e6_m_per_s": 0.35, "states_of_both_spins_at_fermi_level_per_eV_per_atom": 0.73, "electron_phonon_coupling_lambda": 0.49, "transport_electron_phonon_coupling": 0.53, "phonon_energy_below_which_half_of_the_transport_coupling_lies_meV": 12, "phonon_energy_below_which_half_of_the_resistivity_at_77K_lies_meV": 8.7}, "ground_state": {"method": "r²SCAN", "program": "dft", "energy_above_hull_meV_per_atom": 0, "magnetic_order": "none"}, "notes_on_the_results": {"notes": ["The values aren't for the structure given, but for the one to which it relaxes again in PBEsol without spin–orbit coupling, where its volume is 2.0% smaller.", "In μΩ cm, the resistivity is 1207 times the transport coupling, λ_tr, over the square of the plasma energy in eV, times 0.97 for how fully 300 K excites the phonons, and times 0.94 for the rest: the current favours the states that scatter least, and the bands change within kT of the Fermi level. The rise with temperature and the value at 77 K are by Ziman's formula, which at 77 K lay 10 to 80% above the full Boltzmann equation in our tests.", "The wire is a square one along c, the best of three directions at right angles, whose walls scatter every electron diffusely. Wires in other directions may differ: in our two tests on cubic metals, they gave up to 7% more in NiAl, and about twice as much in ReO₃.", "The mean free path isn't scaled to the converged plasma energy, and its convergence with the mesh for the Fermi surface wasn't checked. With an eighth of the points on the mesh for the Fermi surface, the resistivity comes out 2% higher, and changes by up to 4% along single directions, and the wire's differs by 3%. The full mesh's density of states is within 3% of the converged one. The phonons' own mesh wasn't refined."]}, "run_times": {"this_property": ["PBEsol single point, 2 runs (9 atoms): 8 s (63 k-points) and 20 s (735 k-points) on 4 vCPUs (Intel Xeon).", "PBEsol relaxation (9 atoms, 275 k-points, 5 steps): 22 s on 4 vCPUs (Intel Xeon).", "PBEsol+SOC DFPT electron–phonon coupling with its ground state, Boltzmann resistivity and Eliashberg equations (9 atoms, 128 k-points, 16-point q-mesh, 3,456-point fine k- and q-mesh): 32 min on 60 vCPUs (Intel Xeon).", "Together these used 32 vCPU-hours."]}}